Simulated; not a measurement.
{"material": "amorphous Hf₀.₉Sc₀.₁O₁.₉₅ on InSb", "family": "amorphous insulators on silicon, germanium and other cubic channels", "design": {"channel": "InSb", "host": "Hf", "guest": "Sc", "share": 0.1, "nitrogen": 0}, "what": "one cell of amorphous Hf₀.₉Sc₀.₁O₁.₉₅", "formula": "Hf32Sc4O70", "method": "Quenched from the melt with the learned potential PET-MAD, which also gave the vibrations, and relaxed with its cell in r²SCAN (our DFT code). The gap with vibrations is from one snapshot, so its difference from the gap at rest is noisy. A gap is at Γ. It passes over one filled level for every 20 anions, and up to as many empty ones that are spread over fewer than ten atoms. The optical permittivity is from r²SCAN in VASP.", "check_against_measurements": {"summary": "This method failed its check, against internal photoemission from one group on 12 channels and photoemission from seven groups on silicon. Between channels, a change in the insulator's conduction edge over the channel's valence edge was 0.68 eV off (root mean square), where 0.5 was allowed and predicting no change gives 0.70. A change of insulator was 0.69 eV off for electrons, against 0.64, and 0.87 for holes, against 0.92. Without silica, both were about twice as far off as predicting no change. Against internal photoemission, the conduction edges of insulators other than silica lay 0.5 eV too low on silicon, on average, and 0.5 eV too high on germanium. Barriers for holes were 0.7 eV too high on average, and Al₂O₃'s and HfO₂'s on silicon 0.9 to 2.3 eV too high. Nine of the alloy channels weren't compared, SiGe among them. The channel's gap, which the barrier for electrons subtracts, is unchecked, as are the density, the permittivity and the bonds.", "properties": {}}, "caveats": ["By our own rule, a cell is partly crystallised if its cations' strongest Bragg peak is over half a perfect crystal's. Glassy ones have 0.15 to 0.4 of it, and some lie between.", "The hybrid's gaps of these glasses can miss those of real films by about 2 eV either way. Silica's is 9.9 eV against a measured 8.9 (Afanas'ev and Stesmans, 2000)."], "quench_ps": 14.1, "partly_crystallised": false, "density_g_cm3": 8.443, "optical_permittivity_zz": 4.125, "gap_ev": {"r2scan": 4.645, "hse06": 5.822, "dielectric_dependent_pbe0": 6.51, "dielectric_dependent_pbe0_with_vibrations": 5.916}, "cations": {"Hf": {"anions_around": 6.312, "median_bond_angstrom": 2.1}, "Sc": {"anions_around": 6.25, "median_bond_angstrom": 2.093}}, "largest_force_left_ev_angstrom": 0.312, "structure_from_learned_potential": {"lattice_angstrom": [[11.129, 0.0, 0.0], [0.0, 11.129, 0.0], [0.0, 0.0, 11.129]], "sites_fractional": [["Hf", 0.4414, 0.2151, 0.5669], ["Hf", 0.085, 0.6274, 0.5689], ["Hf", 0.1095, 0.3851, 0.2587], ["O", 0.3077, 0.8713, 0.4117], ["O", 0.5632, 0.9524, 0.8584], ["Sc", 0.1528, 0.1284, 0.0881], ["O", 0.4599, 0.0119, 0.578], ["Hf", 0.9535, 0.3689, 0.7551], ["O", 0.6147, 0.7259, 0.7181], ["O", 0.574, 0.8122, 0.45], ["O", 0.7301, 0.5153, 0.8299], ["O", 0.8972, 0.8537, 0.1531], ["O", 0.5058, 0.538, 0.0696], ["Sc", 0.8558, 0.5734, 0.9743], ["O", 0.0259, 0.008, 0.9977], ["O", 0.8484, 0.7906, 0.6116], ["O", 0.1344, 0.7859, 0.2374], ["O", 0.1349, 0.7986, 0.6102], ["O", 0.1545, 0.0559, 0.6815], ["Hf", 0.4287, 0.7494, 0.3627], ["O", 0.0866, 0.3025, 0.0963], ["Hf", 0.8196, 0.4575, 0.2887], ["O", 0.3634, 0.8432, 0.702], ["O", 0.2684, 0.3314, 0.3158], ["O", 0.9698, 0.2448, 0.8946], ["Sc", 0.8861, 0.2749, 0.0509], ["Hf", 0.976, 0.7068, 0.2392], ["Hf", 0.4303, 0.1221, 0.1998], ["O", 0.9913, 0.5249, 0.2801], ["Hf", 0.9874, 0.9096, 0.5961], ["Hf", 0.282, 0.7182, 0.822], ["O", 0.9827, 0.92, 0.7745], ["O", 0.4107, 0.584, 0.7619], ["O", 0.984, 0.6641, 0.0597], ["O", 0.5607, 0.2492, 0.1823], ["O", 0.6407, 0.4366, 0.2693], ["Hf", 0.6066, 0.3949, 0.0863], ["O", 0.2639, 0.3646, 0.8955], ["O", 0.7856, 0.3208, 0.6967], ["Hf", 0.7721, 0.7414, 0.4458], ["Hf", 0.7944, 0.6522, 0.7173], ["O", 0.2025, 0.507, 0.1556], ["O", 0.7372, 0.1169, 0.3223], ["O", 0.9744, 0.1963, 0.6736], ["Hf", 0.6254, 0.2761, 0.3615], ["Hf", 0.7614, 0.9707, 0.1871], ["O", 0.8212, 0.068, 0.8187], ["Hf", 0.7786, 0.139, 0.6541], ["O", 0.3176, 0.2234, 0.0976], ["O", 0.4904, 0.3589, 0.4476], ["Hf", 0.0407, 0.0869, 0.83], ["O", 0.173, 0.5358, 0.448], ["O", 0.685, 0.9712, 0.6085], ["O", 0.4393, 0.7813, 0.1824], ["O", 0.1252, 0.3615, 0.6999], ["Hf", 0.5455, 0.8935, 0.6986], ["Hf", 0.6172, 0.0045, 0.4372], ["O", 0.4882, 0.133, 0.3757], ["O", 0.887, 0.0599, 0.5185], ["O", 0.1092, 0.9812, 0.4735], ["O", 0.6206, 0.1709, 0.7726], ["O", 0.4028, 0.7701, 0.9586], ["O", 0.7914, 0.4527, 0.0983], ["Hf", 0.3383, 0.4615, 0.4093], ["O", 0.1958, 0.5856, 0.7071], ["Hf", 0.2739, 0.9551, 0.5783], ["Hf", 0.9165, 0.1707, 0.3683], ["O", 0.9793, 0.4697, 0.9083], ["O", 0.4222, 0.619, 0.5033], ["O", 0.4729, 0.0713, 0.0206], ["O", 0.7599, 0.8993, 0.361], ["O", 0.5051, 0.3355, 0.9355], ["Hf", 0.6874, 0.0855, 0.9278], ["O", 0.8551, 0.727, 0.8707], ["Hf", 0.5081, 0.8922, 0.0425], ["Hf", 0.3646, 0.2119, 0.9208], ["O", 0.2049, 0.1209, 0.9139], ["Hf", 0.1566, 0.9434, 0.3067], ["O", 0.7187, 0.2827, 0.9632], ["Hf", 0.3601, 0.6258, 0.1004], ["O", 0.8008, 0.1109, 0.0799], ["O", 0.055, 0.2727, 0.4318], ["O", 0.1417, 0.7945, 0.8996], ["Hf", 0.9844, 0.8329, 0.9584], ["O", 0.7942, 0.6444, 0.2969], ["O", 0.0289, 0.0732, 0.2582], ["Hf", 0.3048, 0.4311, 0.7348], ["O", 0.7947, 0.3299, 0.4179], ["O", 0.3699, 0.2264, 0.7361], ["O", 0.687, 0.9109, 0.0317], ["O", 0.2713, 0.023, 0.1972], ["O", 0.9415, 0.5487, 0.6591], ["O", 0.3809, 0.5898, 0.285], ["O", 0.9667, 0.7397, 0.4319], ["Hf", 0.6366, 0.3497, 0.8033], ["O", 0.2589, 0.5913, 0.9521], ["O", 0.563, 0.9772, 0.2188], ["Hf", 0.5353, 0.5828, 0.631], ["O", 0.2987, 0.3555, 0.5646], ["O", 0.2872, 0.1321, 0.5095], ["O", 0.9166, 0.303, 0.2337], ["Sc", 0.1461, 0.4591, 0.9929], ["O", 0.7064, 0.599, 0.5511], ["O", 0.5182, 0.405, 0.6756], ["Hf", 0.1452, 0.2239, 0.5799], ["O", 0.6347, 0.1805, 0.5313]]}, "structure_after_r2scan": {"lattice_angstrom": [[10.907, -0.253, -0.08], [-0.253, 11.562, 0.78], [-0.08, 0.78, 10.993]], "sites_fractional": [["Hf", 0.4559, 0.2006, 0.6059], ["Hf", 0.0913, 0.6587, 0.5975], ["Hf", 0.1126, 0.368, 0.2492], ["O", 0.2681, 0.8889, 0.4265], ["O", 0.5907, 0.9582, 0.8666], ["Sc", 0.1422, 0.1309, 0.0765], ["O", 0.4348, 0.0307, 0.6531], ["Hf", 0.9614, 0.3903, 0.7498], ["O", 0.6181, 0.7311, 0.7132], ["O", 0.4834, 0.7897, 0.4722], ["O", 0.7283, 0.5301, 0.8431], ["O", 0.9436, 0.8437, 0.262], ["O", 0.5374, 0.5269, 0.1096], ["Sc", 0.8645, 0.5751, 0.9777], ["O", 0.0185, 0.9906, 0.0015], ["O", 0.8738, 0.7919, 0.5773], ["O", 0.1749, 0.7619, 0.2586], ["O", 0.1236, 0.8239, 0.6303], ["O", 0.13, 0.0593, 0.67], ["Hf", 0.3382, 0.721, 0.3645], ["O", 0.0966, 0.3021, 0.0864], ["Hf", 0.836, 0.4255, 0.3018], ["O", 0.3588, 0.8385, 0.7024], ["O", 0.2884, 0.3454, 0.2683], ["O", 0.9782, 0.2486, 0.8923], ["Sc", 0.8949, 0.2899, 0.0432], ["Hf", 0.0315, 0.6433, 0.2436], ["Hf", 0.419, 0.1036, 0.1992], ["O", 0.0167, 0.476, 0.3456], ["Hf", 0.9761, 0.931, 0.612], ["Hf", 0.296, 0.7096, 0.8338], ["O", 0.9513, 0.9395, 0.788], ["O", 0.3984, 0.6103, 0.7248], ["O", 0.9491, 0.6989, 0.0767], ["O", 0.5592, 0.2279, 0.185], ["O", 0.6572, 0.3864, 0.2834], ["Hf", 0.6159, 0.3807, 0.0903], ["O", 0.268, 0.3818, 0.8721], ["O", 0.7844, 0.3509, 0.6978], ["Hf", 0.827, 0.7235, 0.4085], ["Hf", 0.7895, 0.6635, 0.7097], ["O", 0.0915, 0.5211, 0.1325], ["O", 0.757, 0.08, 0.3221], ["O", 0.9869, 0.2304, 0.6681], ["Hf", 0.633, 0.2198, 0.3703], ["Hf", 0.8242, 0.977, 0.1947], ["O", 0.8048, 0.1072, 0.8049], ["Hf", 0.7951, 0.1925, 0.6335], ["O", 0.3157, 0.2122, 0.0788], ["O", 0.4964, 0.3046, 0.4426], ["Hf", 0.0248, 0.0994, 0.8274], ["O", 0.2455, 0.6331, 0.5158], ["O", 0.6438, 0.9405, 0.5723], ["O", 0.4406, 0.7683, 0.194], ["O", 0.1198, 0.4063, 0.6572], ["Hf", 0.5427, 0.8924, 0.7173], ["Hf", 0.5868, 0.9318, 0.4041], ["O", 0.4947, 0.0866, 0.3803], ["O", 0.877, 0.071, 0.5498], ["O", 0.0574, 0.9964, 0.4481], ["O", 0.5598, 0.2111, 0.7884], ["O", 0.4361, 0.7677, 0.9563], ["O", 0.8008, 0.4437, 0.106], ["Hf", 0.3882, 0.4333, 0.3779], ["O", 0.1722, 0.5878, 0.7669], ["Hf", 0.2674, 0.9672, 0.5842], ["Hf", 0.9382, 0.1435, 0.3784], ["O", 0.97, 0.4607, 0.9148], ["O", 0.4669, 0.5848, 0.4269], ["O", 0.4811, 0.077, 0.0115], ["O", 0.7232, 0.8529, 0.3294], ["O", 0.5017, 0.3634, 0.9385], ["Hf", 0.6786, 0.1076, 0.9321], ["O", 0.8828, 0.721, 0.8486], ["Hf", 0.5192, 0.8972, 0.0536], ["Hf", 0.3673, 0.2306, 0.9058], ["O", 0.1961, 0.1339, 0.8984], ["Hf", 0.1193, 0.9204, 0.3051], ["O", 0.717, 0.2959, 0.9573], ["Hf", 0.404, 0.6294, 0.1065], ["O", 0.8103, 0.1231, 0.0671], ["O", 0.083, 0.2485, 0.4182], ["O", 0.1607, 0.7948, 0.9002], ["Hf", 0.9999, 0.8302, 0.9423], ["O", 0.8334, 0.605, 0.2918], ["O", 0.9993, 0.069, 0.2283], ["Hf", 0.2973, 0.4605, 0.698], ["O", 0.8146, 0.279, 0.4397], ["O", 0.3265, 0.2619, 0.7136], ["O", 0.7002, 0.927, 0.068], ["O", 0.2407, 0.0207, 0.1997], ["O", 0.9338, 0.562, 0.6686], ["O", 0.3087, 0.5769, 0.2632], ["O", 0.0077, 0.6843, 0.4304], ["Hf", 0.6277, 0.3828, 0.798], ["O", 0.2864, 0.5826, 0.9841], ["O", 0.5159, 0.9612, 0.2194], ["Hf", 0.5275, 0.6312, 0.5869], ["O", 0.2874, 0.3937, 0.5202], ["O", 0.2942, 0.1474, 0.5186], ["O", 0.9237, 0.2905, 0.2369], ["Sc", 0.1525, 0.4628, 0.97], ["O", 0.7101, 0.6276, 0.5374], ["O", 0.5123, 0.4489, 0.6617], ["Hf", 0.1641, 0.2456, 0.5836], ["O", 0.6334, 0.1683, 0.5602]]}, "run_times": ["r²SCAN and HSE06 on the channel's crystal in our DFT code (8 atoms): 59 s on 16 vCPUs (AMD EPYC).", "melt, quench and vibrations of the glass with PET-MAD, 6 runs (106 atoms): 2,211 to 2,326 s each on 4 vCPUs (AMD EPYC).", "r²SCAN relaxation of the glass in our DFT code, 6 runs (106 atoms): 157 to 809 s each on 16 vCPUs (AMD EPYC, Intel Xeon).", "levels of the glass in our DFT code, once with HSE06 and twice with dielectric-dependent PBE0, 6 runs (106 atoms): 526 to 819 s each on 16 vCPUs (AMD EPYC, Intel Xeon).", "melt and quench of the insulator on the channel with PET-MAD, 10 runs (277 atoms): 789 to 1,779 s each on 16 vCPUs (AMD EPYC, Intel Xeon).", "r²SCAN relaxation of the stack in our DFT code, 10 runs (277 atoms): 700 to 1,486 s each on 16 vCPUs (AMD EPYC, Intel Xeon)."]}